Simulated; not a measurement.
{"formula": "ZrTaCr4", "space_group": "F-43m", "property": "Bader charges", "method": {"name": "r²SCAN, with Bader's analysis of the density", "program": "our DFT code", "known_error": "In our tests on over 100 crystals, our DFT code's and VASP's mean charges of an element differed by 0.01 e in the median, and by about 0.3 e at most, in perchlorates, where our DFT code's match a calculation with all the electrons."}, "notes": ["A Bader charge is not an oxidation state: in a salt it's usually smaller, and in an alloy it also counts how the atoms share the space.", "Our own script averages the atoms' charges, and gives any maximum of the density on a bond between two like atoms of a non-metal or metalloid to those atoms.", "Electrons between the atoms, as in an electride, count as an atom's unless the density has a maximum there.", "The values leave out spin–orbit coupling.", "The remaining notes are on the crystal's structure and ground state.", "r²SCAN puts the magnetic metals Cr, Fe and Co too low in energy beside many of their compounds, so one that has been made can seem unstable, most of all where that element is among its competing phases."], "structure": {"cell": {"a": 6.998}, "sites": [["Zr", "4a", 0, 0, 0], ["Ta", "4c", 0.25, 0.25, 0.25], ["Cr", "16e", 0.6247, 0.6247, 0.6247]], "relaxed_in": "r²SCAN", "starting_structure": "a calculated one from the Alexandria database"}, "values": {"mean_charges_e": {"Zr": 1.39, "Ta": 0.5, "Cr": -0.47}, "mean_basin_volumes_Å3": {"Zr": 13.2, "Ta": 16.8, "Cr": 13.9}}, "ground_state": {"method": "r²SCAN", "program": "our DFT code", "energy_above_hull_meV_per_atom": 122, "magnetic_order": "none"}, "run_times": {"this_property": ["Our DFT code, r²SCAN single point with Bader charges (6 atoms, 1,024 k-points): 15 s on 4 vCPUs (AMD EPYC)."]}}